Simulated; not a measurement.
{"series": "infrared bands: dissociative adsorption, as the cover of the other sites changes (reaction: Si₂H₆(g) → Si₂H₅* + H*; crystal: Si; face: (001)-2×1; at the two atoms of one dimer (bare Si and bare Ge))", "what_changes": "the cover of the other sites", "about": "These values are gathered from the members' own records, and the series may have further members that aren't given here. A pair of members is compared in the methods that have both. The methods disagree on it if two put it in opposite orders, each by more than any stated margin, and it's otherwise too close to tell if one is within that margin. Signs are counted likewise. A percentage is null where the mean size is within the margin. Agreement between methods doesn't show that they're right.", "quantities": [{"quantity": "the harmonic wavenumber of the mean M–H stretch of MH₂, after the step, in cm⁻¹", "methods_and_checks": ["Plane-wave PAW DFT on slabs in VASP 6.6.1, with each method's force constants at its own minimum, for the atoms around the named group alone. In the quantity's name, M stands for an added group's central atom, A for one of the face's own atoms other than C, N, O or a chalcogen, and Hal for a halogen. A mean is over r²SCAN+rVV10's modes of that motion, by our code's assignment, whatever their phase or intensity, so neither it nor a highest mode need be where a member's band peaks. The other methods' modes are matched to those. Anharmonicity, which these values lack, lowers a stretch of H by about 4%, or more if it's hydrogen-bonded. Against 31 measured bands of groups on semiconductors, r²SCAN+rVV10's wavenumbers (with anharmonicity for stretches of H, and otherwise harmonic) are a median 0.6% off, or 12 cm⁻¹, with 12 too high. 30 are within 6%, and the worst is 7% off. Of 23 differences of 20 cm⁻¹ or more between like bands, 23 have the right sign, and their median error is 30%. That passed our marks, which were a median of 2.5%, nine in ten within 6%, four signs in five, and differences to 50%."], "members": [{"member": "H", "note": "Here it's the mean Si–H stretch of SiH₂ on Ge and Si.", "r²SCAN+rVV10": 2184.0, "rev-vdW-DF2": 2114.0, "PBEsol": 2123.0}, {"member": "none", "note": "Here it mixes the Si–H stretch of SiH₂ on Si (50%) and the Si–H stretch of SiH₂ on Ge and Si (50%).", "r²SCAN+rVV10": 2199.0, "rev-vdW-DF2": 2127.0, "PBEsol": 2122.0}], "agreement": {"margin": 10.0, "all methods": {"on_each_member's_sign": {"agree": 2, "disagree": 0}, "on_each_pair's_order": {"agree": 0, "disagree": 0, "too_close_to_tell": 1}}, "rev-vdW-DF2 against r²SCAN+rVV10": {"on_each_member's_sign": {"agree": 2, "disagree": 0}, "on_each_pair's_order": {"agree": 1, "disagree": 0}, "mean_difference": -71.0, "mean_absolute_difference_as_percent_of_the_mean_size": 3.2, "mean_absolute_difference_in_changes_between_members_as_percent_of_their_mean_size": 13.3}, "PBEsol against r²SCAN+rVV10": {"on_each_member's_sign": {"agree": 2, "disagree": 0}, "on_each_pair's_order": {"agree": 0, "disagree": 0, "too_close_to_tell": 1}, "mean_difference": -69.0, "mean_absolute_difference_as_percent_of_the_mean_size": 3.1, "mean_absolute_difference_in_changes_between_members_as_percent_of_their_mean_size": 106.7}}}, {"quantity": "the harmonic wavenumber of the mean A–H stretch of AH, after the step, in cm⁻¹", "methods_and_checks": ["Plane-wave PAW DFT on slabs in VASP 6.6.1, with each method's force constants at its own minimum, for the atoms around the named group alone. In the quantity's name, M stands for an added group's central atom, A for one of the face's own atoms other than C, N, O or a chalcogen, and Hal for a halogen. A mean is over r²SCAN+rVV10's modes of that motion, by our code's assignment, whatever their phase or intensity, so neither it nor a highest mode need be where a member's band peaks. The other methods' modes are matched to those. Anharmonicity, which these values lack, lowers a stretch of H by about 4%, or more if it's hydrogen-bonded. Against 31 measured bands of groups on semiconductors, r²SCAN+rVV10's wavenumbers (with anharmonicity for stretches of H, and otherwise harmonic) are a median 0.6% off, or 12 cm⁻¹, with 12 too high. 30 are within 6%, and the worst is 7% off. Of 23 differences of 20 cm⁻¹ or more between like bands, 23 have the right sign, and their median error is 30%. That passed our marks, which were a median of 2.5%, nine in ten within 6%, four signs in five, and differences to 50%."], "members": [{"member": "H", "note": "Here it's the mean Si–H stretch of SiH on Ge and two Si.", "r²SCAN+rVV10": 2156.0, "rev-vdW-DF2": 2078.0, "PBEsol": 2093.0}, {"member": "none", "note": "Here it's the mean Si–H stretch of SiH on Ge and two Si.", "r²SCAN+rVV10": 2156.0, "rev-vdW-DF2": 2076.0, "PBEsol": 2089.0}], "agreement": {"margin": 10.0, "all methods": {"on_each_member's_sign": {"agree": 2, "disagree": 0}, "on_each_pair's_order": {"agree": 0, "disagree": 0, "too_close_to_tell": 1}}, "rev-vdW-DF2 against r²SCAN+rVV10": {"on_each_member's_sign": {"agree": 2, "disagree": 0}, "on_each_pair's_order": {"agree": 0, "disagree": 0, "too_close_to_tell": 1}, "mean_difference": -79.0, "mean_absolute_difference_as_percent_of_the_mean_size": 3.7, "mean_absolute_difference_in_changes_between_members_as_percent_of_their_mean_size": null}, "PBEsol against r²SCAN+rVV10": {"on_each_member's_sign": {"agree": 2, "disagree": 0}, "on_each_pair's_order": {"agree": 0, "disagree": 0, "too_close_to_tell": 1}, "mean_difference": -65.0, "mean_absolute_difference_as_percent_of_the_mean_size": 3.0, "mean_absolute_difference_in_changes_between_members_as_percent_of_their_mean_size": null}}}, {"quantity": "the harmonic wavenumber of the mean scissor of MH₂, after the step, in cm⁻¹", "methods_and_checks": ["Plane-wave PAW DFT on slabs in VASP 6.6.1, with each method's force constants at its own minimum, for the atoms around the named group alone. In the quantity's name, M stands for an added group's central atom, A for one of the face's own atoms other than C, N, O or a chalcogen, and Hal for a halogen. A mean is over r²SCAN+rVV10's modes of that motion, by our code's assignment, whatever their phase or intensity, so neither it nor a highest mode need be where a member's band peaks. The other methods' modes are matched to those. Anharmonicity, which these values lack, lowers a stretch of H by about 4%, or more if it's hydrogen-bonded. Against 31 measured bands of groups on semiconductors, r²SCAN+rVV10's wavenumbers (with anharmonicity for stretches of H, and otherwise harmonic) are a median 0.6% off, or 12 cm⁻¹, with 12 too high. 30 are within 6%, and the worst is 7% off. Of 23 differences of 20 cm⁻¹ or more between like bands, 23 have the right sign, and their median error is 30%. That passed our marks, which were a median of 2.5%, nine in ten within 6%, four signs in five, and differences to 50%."], "members": [{"member": "H", "note": "Here it's the mean scissor of SiH₂ on Ge and Si.", "r²SCAN+rVV10": 918.0, "rev-vdW-DF2": 887.0, "PBEsol": 868.0}, {"member": "none", "note": "Here it mixes the scissor of SiH₂ on Ge and Si (51%) and the scissor of SiH₂ on Si (49%).", "r²SCAN+rVV10": 904.0, "rev-vdW-DF2": 873.0, "PBEsol": 852.0}], "agreement": {"margin": 10.0, "all methods": {"on_each_member's_sign": {"agree": 2, "disagree": 0}, "on_each_pair's_order": {"agree": 1, "disagree": 0}}, "rev-vdW-DF2 against r²SCAN+rVV10": {"on_each_member's_sign": {"agree": 2, "disagree": 0}, "on_each_pair's_order": {"agree": 1, "disagree": 0}, "mean_difference": -31.0, "mean_absolute_difference_as_percent_of_the_mean_size": 3.4, "mean_absolute_difference_in_changes_between_members_as_percent_of_their_mean_size": 0.0}, "PBEsol against r²SCAN+rVV10": {"on_each_member's_sign": {"agree": 2, "disagree": 0}, "on_each_pair's_order": {"agree": 1, "disagree": 0}, "mean_difference": -51.0, "mean_absolute_difference_as_percent_of_the_mean_size": 5.6, "mean_absolute_difference_in_changes_between_members_as_percent_of_their_mean_size": 14.3}}}]}